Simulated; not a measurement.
{"formula": "Zn2Ni9O13", "space_group": "C2/m", "property": "magnetic moments under pressure", "method": {"name": "r²SCAN+U (U = 2.4 eV on Ni), from cells of slightly less and more volume with the shape and atoms relaxed, at 0 K", "program": "dft", "known_error": "In our tests of r²SCAN on three strongly magnetic metals, the net moment's fall with pressure was within 12% of the measured one in two of them, but three times too small in YFe₂, and in 29 crystals whose d ln m/d ln V was 1 or more, another meta-GGA found no magnetic order in half, and typically differed by a factor of two in the rest."}, "notes": ["The remaining notes are on the crystal's structure and ground state.", "r²SCAN+U can choose the wrong magnetic order, or give one to a crystal that really has none."], "caution": "Some of these results are doubtful; see the notes after them.", "structure": {"cell": {"a": 9.662, "b": 2.872, "c": 16.217, "beta": 98.6}, "sites": [["Zn", "4i", 0.2821, 0, 0.2683], ["Ni", "2a", 0, 0, 0], ["Ni", "4i", 0.1472, 0, 0.5401], ["Ni", "4i", 0.2519, 0, 0.9181], ["Ni", "4i", 0.4382, 0, 0.6251], ["Ni", "4i", 0.4965, 0, 0.8352], ["O", "2d", 0, 0.5, 0.5], ["O", "4i", 0.0879, 0, 0.6442], ["O", "4i", 0.1085, 0, 0.107], ["O", "4i", 0.1299, 0, 0.8086], ["O", "4i", 0.2063, 0, 0.4322], ["O", "4i", 0.3633, 0, 0.7304], ["O", "4i", 0.3758, 0, 0.0376]], "relaxed_in": "r²SCAN+U (U = 2.4 eV on Ni)", "starting_structure": "a calculated one from the Materials Project"}, "values": {"log_moment_slope_with_log_volume": 0.29, "hydrostatic_bulk_modulus_GPa": 192}, "ground_state": {"method": "r²SCAN+U", "program": "dft", "energy_above_hull_meV_per_atom": 91, "magnetic_order": "ferrimagnetic", "kind_of_order_is_decided_in_this_method": false}, "notes_on_the_results": {"notes": ["With 2% less and more volume (steps of 0.02 in ln V), and the shape and atoms relaxed, in the same magnetic order, the pressure changes by +4.04 and −3.66 GPa, which is a bulk modulus of 192 GPa. Each 1% of volume changes a by 0.30%, b by 0.31% and c by 0.38%, and the angles too.", "The integral of the spin density's size, which is 0.66 μB per atom, changes by −0.59% when squeezed and by +0.57% when stretched, so d ln m/d ln V is 0.29. The net moment changes by −0.005 and +0.003 μB per formula unit.", "Its elastic constants didn't settle whether the structure is mechanically stable, and these results are for it with its symmetry kept.", "The remaining notes are on the crystal's structure and ground state.", "The magnetic order is undecided, since the runs disagree on how the lowest states rank.", "In its magnetic order, a distortion shifts atoms by up to 0.01 Å, which is averaged out in the structure that is given.", "The crystal comes out as a metal with its U, which suits insulators: a U favours moments, and an order of charges or orbitals that would open a gap can be missed."]}, "run_times": {"this_property": ["r²SCAN+U relaxation in a fixed cell, 7 runs (24 atoms, 441 k-points, spin-polarised): from 2.5 min (3 steps) to 5.8 min (6 steps) on 16 vCPUs (AMD EPYC), summing to 29 min."]}}